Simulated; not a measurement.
{"formula": "Rb2PdF4", "space_group": "P4/mmm", "property": "relaxed structure and formation energy", "method": {"name": "r²SCAN", "program": "dft", "known_error": "On oxides and halides in our tests, it missed measured formation enthalpies by 0.07 eV per atom and volumes by 1% on average. Its competing phases and elements may have used any of our builds. Put on one zero, their energies agreed within 0.13 meV per atom in nine of ten, but about one magnetic run in fifty ended in another state."}, "notes": ["A learned potential took the relaxation's first steps, and DFT finished it. No distortion of lower symmetry was looked for, except any that an order of spins or orbitals brings, so the crystal may be unstable against one.", "The hull is built from a list of measured and predicted phases of these elements, in the same method. Most of those were relaxed by a learned potential and then loosely by DFT, which in a few left the potential's cell as it was.", "In our tests the cohesive energies of 22 transition metals missed by 0.4 eV per atom on average, and a compound carries its elements' errors in proportion.", "The formation energy is relative to bcc Rb, fcc Pd (ferromagnetic in r²SCAN, unlike the real metal; the moments lower that metal by about 10 meV per Pd atom) and F₂ molecules.", "In our tests on compounds of Rh, Ir, Pd, Pt or Au with oxygen or a halogen, the gap in r²SCAN was typically 30 to 50% narrower than HSE06's, which may itself be too wide."], "structure": {"cell": {"a": 6.313, "c": 3.664}, "sites": [["Rb", "2e", 0, 0.5, 0.5], ["Pd", "1a", 0, 0, 0], ["F", "4j", 0.2207, 0.2207, 0]], "relaxed_in": "r²SCAN", "before_relaxation": {"source": "a calculated one, made by putting other elements into a structure from the Materials Project or the Crystallography Open Database and relaxing it with the learned potential PET-OMat", "space_group": "P4/mmm", "cell": {"a": 6.447, "c": 3.802}, "sites": [["Rb", "2e", 0, 0.5, 0.5], ["Pd", "1a", 0, 0, 0], ["F", "4j", 0.2186, 0.2186, 0]]}}, "values": {"formation_energy_eV_per_atom": -2.378, "energy_above_hull_meV_per_atom": 0, "cohesive_energy_eV_per_atom": 3.68, "band_gap_eV": 2.07, "gap_is_direct": false, "least_direct_gap_eV": 2.08, "density_g_per_cm3": 4.02, "volume_Å3_per_atom": 20.86, "magnetic_order": "none", "dimensions_of_bonding": 3, "is_polar": false, "nearest_neighbours_Å": {"Pd–F": 1.97, "Rb–F": 2.9}, "neighbours": {"Rb": "8 F at 2.90 Å [distorted RbF₈ cube]", "Pd": "4 F at 1.97 Å [PdF₄ square]", "F": "1 Pd at 1.97 Å and 4 Rb at 2.90 Å"}, "shortest_distances_of_other_pairs_Å": {"Rb–Pd": 3.65, "Rb–Rb": 3.66, "Pd–Pd": 3.66}, "lowest_mixture_of_other_formulas": [{"formula": "Rb3PdF5", "space_group": "P4/mbm", "share_of_atoms": 0.643, "formation_energy_eV_per_atom": -2.479, "structure_is_from": "the Materials Project"}, {"formula": "RbPdF3", "space_group": "Pm-3m", "share_of_atoms": 0.357, "formation_energy_eV_per_atom": -2.143, "structure_is_from": "the Materials Project"}], "energy_above_that_mixture_meV_per_atom": -19}, "notes_on_the_results": {"notes": ["Another structure of this formula, one built by analogy with a form of K₂PdF₄, in space group C2/m, lies 7 meV per atom above the crystal.", "The relaxed crystal is itself among the listed phases, one from OQMD.", "No moments survive from a start with parallel spins.", "The band gap is indirect, from A to M. The least direct gap lies at A."]}, "run_times": {"relaxation_and_ground_state": ["r²SCAN single point, 2 runs (7 atoms): 4 s (72 k-points, spin-polarised) and 7 s (250 k-points) on 4 vCPUs (AMD EPYC).", "r²SCAN relaxation (7 atoms, 72 k-points, 5 steps): 9 s on 4 vCPUs (AMD EPYC).", "r²SCAN single point with band energies, 2 runs (7 atoms, 72 k-points): 4 s (bands at 12 k-points) and 6 s (bands at 67 k-points) on 4 vCPUs (AMD EPYC).", "Together these used 2.0 vCPU-minutes."]}}